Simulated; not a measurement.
{"fragment": "AlH3(N(CH3)3)", "formula": "AlC3H12N", "face": "Mo(110)", "about": "Part of a network of reactions for the thermal atomic layer deposition of Mo on itself. The slab was cut from the crystal at rev-vdW-DF2's lattice (a = 3.149 Å), and is 6.7 Å thick, with its lowest 50% of atoms held. In rev-vdW-DF2's tests of this slab with Cl, CO and an adatom, a finer k-mesh than the energies' moved an energy of adsorption by up to 0.03 eV (1.5%), a wider cell (where the site was the same) by 0.02 eV (0.8%), and more held layers by 0.02 eV (0.9%), where the percentages are of those energies' mean size. ", "method": "Plane-wave PAW DFT. rev-vdW-DF2 made the structures and vibrations, from starts that learned potentials proposed, and r²SCAN+rVV10, optB88-vdW and RPBE are single points on those structures. optB88-vdW is close kin to rev-vdW-DF2, so their agreement shows little, and RPBE has no dispersion, so it binds large fragments too weakly. A star marks what is adsorbed. Each fragment is alone in its cell on a clean face, where a film that grows is crowded and rough. Energies are electronic, with no zero-point energy unless they say so. The slab is Mo64, with its lowest 32 atoms held, in a cell of 1.12 nm² by 27.5 Å, with a dipole correction. Its k-mesh is 2×2 shifted for structures and 3×3 for energies, which are extrapolated from a Gaussian smearing of 0.2 eV. Each energy had a search for lower electronic states. rev-vdW-DF2's also tested for a magnet, and the other methods have spin only where it found one. Free molecules and solids were relaxed in rev-vdW-DF2 too, in cells and meshes of their own, and each method has one cutoff for them and the slab. Atoms count as bonded within 1.22 times the sum of their covalent radii plus 0.1 Å, and hollows of different stacking aren't told apart. Wavenumbers are with the slab held still, so by the reduced mass the stretch of a bond to one of its atoms is too low, by up to about half where that atom is much the lighter.", "search": "The learned potential PET-MAD relaxed 112 starts, which were made by bringing the free molecule down onto the face, and as that could put its centre on the slab, 72 more that were docked. It then tried 96 changes to the lowest. Another learned potential relaxed 144 more starts. DFT relaxed 3 of the proposed structures.", "known_errors": ["Against 9 binding energies of H, O and small molecules on Ru, Rh and Ir, derived from measurements, the mean absolute error was 0.33 eV (29% of the mean size) in rev-vdW-DF2, 0.49 (43%) in r²SCAN+rVV10, 0.33 (29%) in optB88-vdW and 0.29 (25%) in RPBE. In rev-vdW-DF2, all of them were too strong. RPBE's error is mostly that of NH₃ and two alkanes, which it binds too weakly or not at all. In rev-vdW-DF2, 7 differences between them of over 0.2 eV (0.61 on average) were 25% off, and 100% had the right sign. So rev-vdW-DF2 missed our pass mark (0.2 eV and 25%, with differences under 50% off and 85% right in sign). Trends between faces are barely tested. No measured case had a halogen, a precursor or a large ligand, or was on Mo or a compound.", "In all 26 whole reactions that were checked against tabulated enthalpies (of metal halides, carbonyls and RuO₄), all four methods put the way from the gaseous precursor to the film too far uphill, by a mean 1.6 to 1.9 eV a molecule (47% to 57% of the mean size). Their spread doesn't show this error, and how it's shared among the steps is unknown.", "A random 75 early fragments were searched again, about three times as hard and from another seed. In rev-vdW-DF2 that found a state over 0.1 eV lower (3% of a mean formation energy) in 6 of them, by at most 0.8 eV. The larger ones among them had had about 50 to 65 starts on PET-MAD, where later ones have 112."], "first_starts_that_became_something_else_on_PET-MAD": {"AlH2(N(CH3)3)* + H*": 39, "Al(N(CH3)3)* + 3 H*": 23, "AlH(N(CH3)3)* + 2 H*": 9}, "adsorption_energy_eV": {"reaction": "AlH3(N(CH3)3)(g) → AlH3(N(CH3)3)*", "rev-vdW-DF2": -3.54, "r²SCAN+rVV10": -3.95, "optB88-vdW": -3.43, "RPBE": -2.6, "range": "1.35 eV, 40% of their mean size (0.52 eV without RPBE)", "signs": "agree"}, "formation_energy_eV": {"reaction": "Al(solid) + 3 CH4(g) + NH3(g) → AlH3(N(CH3)3)* + 1.5 H2(g)", "rev-vdW-DF2": -0.94, "r²SCAN+rVV10": -1.03, "optB88-vdW": -1.04, "RPBE": 0.78, "range": "1.82 eV, 192% of their mean size (0.10 eV without RPBE)", "signs": "differ, but only by RPBE's"}, "desorption": {"about": "Whole, by detailed balance with an ideal gas, assuming that every collision sticks with no barrier, on 15 sites a nm². It may react sooner. The adsorbate's atoms vibrate harmonically on a rigid slab, with imaginary modes and those under 50 cm⁻¹ raised to that, which understates the entropy of what is loosely bound.", "°C": [200, 300, 400], "rev-vdW-DF2_zero_point_change_on_adsorbing_eV": 0.04, "free_energy_of_adsorption_at_10_Pa_eV": {"rev-vdW-DF2": [-2.21, -1.94, -1.67], "r²SCAN+rVV10": [-2.62, -2.35, -2.09], "optB88-vdW": [-2.09, -1.82, -1.56], "RPBE": [-1.26, -0.99, -0.73]}, "log10_rate_constant_per_s": {"rev-vdW-DF2": [-19.6, -13.2, -8.7], "r²SCAN+rVV10": [-24.0, -16.8, -11.8], "optB88-vdW": [-18.3, -12.1, -7.8], "RPBE": [-9.5, -4.9, -1.6], "range": [14.5, 11.9, 10.2], "range_without_RPBE": [5.7, 4.7, 4.0]}}, "in_rev-vdW-DF2": {"bonded": "Al to 3 Mo; H to 1 Mo (×3)", "bonds_to_the_slab_Å": {"Al1–Mo(s)": [2.59, 2.59, 2.63], "H15–Mo(s)": [1.85], "H16–Mo(s)": [1.86], "H17–Mo(s)": [1.85]}, "own_bonds_Å": {"Al1–N6": 2.01, "C2–N6": 1.49, "N6–C7": 1.49, "N6–C11": 1.49, "Al1–H15": 1.78, "Al1–H16": 1.8, "Al1–H17": 1.78}, "bader_charge_e": 0.0, "bader_charges_e": {"Al1": 1.9, "C2": 0.27, "N6": -1.14, "C7": 0.28, "C11": 0.28}, "work_function_eV": {"clean": 4.84, "with_it": 2.96}, "d_band_centre_of_the_bonded_atoms_when_clean_eV": -0.21, "largest_move_of_a_slab_atom_Å": 0.14, "wavenumbers_cm-1": "42 45 63 137 148 175 235 248 279 280 287 301 345 393 412 413 496 536 803 978 979 1037 1040 1084 1084 1101 1114 1225 1226 1227 1367 1392 1394 1425 1433 1433 1434 1450 1453 1455 1463 1466 2926 2933 2937 3012 3017 3019 3038 3046 3047", "structure_Å": "Al1 0.00 0.00 1.98; C2 1.28 -0.92 4.36; H3 2.19 -0.48 3.94; H4 1.37 -0.99 5.46; H5 1.15 -1.93 3.93; N6 0.11 -0.08 3.99; C7 -1.14 -0.68 4.53; H8 -1.26 -1.69 4.12; H9 -2.00 -0.07 4.22; H10 -1.09 -0.73 5.63; C11 0.28 1.29 4.53; H12 1.20 1.73 4.13; H13 0.33 1.26 5.63; H14 -0.58 1.91 4.22; H15 1.41 1.09 1.89; H16 -1.47 1.04 1.93; H17 -0.56 -1.69 1.89; Mo(s) 1.41 0.99 0.05; Mo(s) -1.48 1.04 0.07; Mo(s) -0.46 -1.66 0.05"}, "doubts": ["Some of these results are doubtful; see the notes after them."], "notes_on_the_results": {"doubts": ["In DFT 1 of its 3 starts didn't stay whole, and the lowest of those became AlH2(N(CH3)3)* + H*, so this minimum may be a high and short-lived one, whose energy is no guide to how strongly the face binds it."]}, "run_times": ["a search for a fragment's poses with the learned potential PET-MAD (81 atoms): 736 s on 16 vCPUs (Intel Xeon).", "relaxations with a learned potential, and not DFT (81 atoms): 28 s on one shared H100.", "rev-vdW-DF2 relaxation of a slab, 4 runs (64 to 81 atoms): 29 to 1,150 s each on 16 vCPUs (AMD EPYC, Intel Xeon).", "rev-vdW-DF2 single point on a slab, with a search for lower electronic states, 3 runs (64 to 81 atoms): 26 to 1,119 s each on 16 vCPUs (AMD EPYC, Intel Xeon).", "r²SCAN+rVV10 single point on a slab, with a search for lower electronic states, 2 runs (64 to 81 atoms): 130 to 561 s each on 16 vCPUs (AMD EPYC, Intel Xeon).", "optB88-vdW single point on a slab, with a search for lower electronic states, 2 runs (64 to 81 atoms): 62 to 91 s each on 16 vCPUs (AMD EPYC).", "RPBE single point on a slab, with a search for lower electronic states, 2 runs (64 to 81 atoms): 35 to 100 s each on 16 vCPUs (AMD EPYC, Intel Xeon).", "rev-vdW-DF2 force constants of an adsorbate by finite differences in the DFT code, 3 runs (81 atoms): 634 to 779 s each on 16 vCPUs (AMD EPYC, Intel Xeon)."]}